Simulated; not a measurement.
{"formula": "Zr2AuB2", "space_group": "Cmmm", "property": "Mössbauer parameters", "of": {"nucleus": "197Au"}, "method": {"name": "r²SCAN", "program": "dft", "known_error": "Those of linear gold(I) were 11 to 38% too small, and those of square-planar gold(III) up to 1.9 mm/s off, most of all where the measured one is near zero."}, "notes": ["Spin–orbit coupling is left out, which can move the gradients at and beside Au. In our tests it moved some heavy elements' by next to nothing, and Bi's in Bi₂Se₃ by over half.", "The line was fitted to shifts from −1.47 to +2.45 mm/s, so one outside that range may be further off."], "structure": {"cell": {"a": 3.137, "b": 13.391, "c": 3.402}, "sites": [["Zr", "4i", 0, 0.1441, 0], ["Au", "2c", 0.5, 0, 0.5], ["B", "4j", 0, 0.2767, 0.5]], "relaxed_in": "r²SCAN", "starting_structure": "a calculated one from the Open Quantum Materials Database"}, "values": {"sites": {"Au": {"isomer_shift_mm_per_s": null, "quadrupole_splitting_mm_per_s": 0.22}}}, "ground_state": {"method": "r²SCAN", "program": "dft", "energy_above_hull_meV_per_atom": 61, "magnetic_order": "none"}, "notes_on_the_results": {"notes": ["The parameters are for atoms at rest. Velocities are for the γ ray of 77.3 keV. The splitting has the sign of eQVzz, for the ground level's tabulated quadrupole moment Q of +547 mb (Stone, IAEA, INDC(NDS)-0833, 2021).", "At Au the isomer shift comes out as +4.59 mm/s.", "At Au, a coarser mesh of k-points changes the quadrupole splitting by 0.06 mm/s.", "So its gradient, in 10²¹ V/m², isn't given as a value: Vzz = +2.06 along a (towards a neighbouring Au) and η = 0.03.", "By Löwdin's projections in the DFT code, Au's d orbitals hold 9.57 electrons, and dxy + dx²−y² − (dxz + dyz)/2 − dz² is 0.00, with z along the axis of Vzz. These counts move charge from anions to cations, so they compare only between sites with like neighbours, and to about 0.03 electron. A positive imbalance makes Vzz more positive, but uneven p orbitals, which aren't counted, often outweigh it.", "The isomer shift is against a source in Pt, from the density at the nucleus by a straight line that is fitted to the measured shifts of 12 sites. It misses those by nearly a fifth of their range, so the shift isn't given as a value."]}, "run_times": {"this_property": ["r²SCAN single point with electric field gradients (5 atoms, 5,400 k-points): 69 s on 4 vCPUs (Intel Xeon).", "r²SCAN single point with electric field gradients on a coarser k-mesh as a check (5 atoms, 2,560 k-points): 39 s on 4 vCPUs (Intel Xeon).", "r²SCAN single point (5 atoms, 1,296 k-points): 10 s on 4 vCPUs (AMD EPYC).", "Together these used 7.9 vCPU-minutes."]}}